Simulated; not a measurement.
{"conductor": "Cu (fcc)", "grain_boundary": "asymmetric 35.4° boundary (1 -4 1)/(-11 -4 5) (Σ27)", "guest": "C", "series": ["C at the asymmetric 35.4° boundary (1 -4 1)/(-11 -4 5) (Σ27) of Cu (fcc)", "9.83 guests per nm² at the asymmetric 35.4° boundary (1 -4 1)/(-11 -4 5) (Σ27) of Cu (fcc)"], "method_of_the_energies": "Plane-wave PAW DFT in our DFT code, at 0 K, without vibrations or spin–orbit coupling. The periodic cell has 244 atoms, and two boundaries about 17 Å apart, which an inversion makes alike. r²SCAN relaxed its atoms (to 0.015 eV/Å, on a coarser mesh, and without the program's test for saddles) and its third vector. The energies are single points on a mesh of 24 k-points in the whole zone, in a single layer along the normal, with a Gaussian smearing of 0.15 eV extrapolated to none, and with the search for lower electronic states on. Those in PBEsol and RPBE are on r²SCAN's structures, scaled evenly to each method's own bulk volume. The plane waves fade out smoothly around 540 eV in r²SCAN, 510 eV in PBEsol and 510 eV in RPBE. The segregation energy is the mean cost of moving a guest to the boundary from the perfect crystal, so a negative one favours the boundary. In the perfect crystal the guest has the lowest of 2 forms that r²SCAN relaxed, in holes that a learned potential proposed or in an atom's place. That cell is fixed, and has 144 sites and 78 k-points. Any of the host's atoms that are gained or lost count at the bulk's energy. The clean boundary has the same cutoffs and k-points.", "method_of_the_resistance": "Landauer transmission at zero bias between two semi-infinite perfect crystals, from plane-wave PAW DFT in our DFT code, in r²SCAN, PBEsol and LAK (the meta-GGA of Lebeda, Aschebrock and Kümmel), all on one structure. The junction's potential comes from a slab of 339 atoms, with about 15 Å or more of each crystal, k-points that span 38 Å or more, a Gaussian smearing of 0.1 eV and no search for lower electronic states. Each crystal's potential comes from a bulk run of its own. The plane waves fade out smoothly around 540 eV in r²SCAN, 510 eV in PBEsol and 570 eV in LAK. The conductance per area, G, is averaged over the electrons' energies at 300 K, with the atoms at rest, and is summed over 72 inequivalent k-points in r²SCAN, on a fixed mesh of 14×10. With G₁ and G₂ the perfect crystals' ballistic conductances, the specific resistance is 1/G − (1/G₁ + 1/G₂)/2, a formula that takes the arriving electrons' directions to be randomised. 1 fΩ m² is 10⁻¹⁵ Ω m². The junction is one boundary of the periodic cell, cut midway to the next on each side, and not relaxed again. The program's second, refined self-consistent run was left out.", "structure_found_by": "The clean boundary is the lowest that r²SCAN relaxed after a search on learned potentials. Each of its repeats was given 8 guests. 2 independent searches, and one more from their best, made 3,627 trials on the learned NEP89 and PET-MAD-XS, many with annealing, that varied the guests' places and the host's atoms. The learned PET-MAD ranked the best, and another learned potential annealed the lowest again. r²SCAN relaxed 9 candidates, and this is the lowest that ended soundly, as the relaxation's mesh ranked them. No larger repeat was tried, and the search kept the boundary to a layer about 10 Å thick. The host could rebuild, so the added resistance includes any change of the host's own form, and the segregation energy any gain that the clean boundary's search had missed.", "tests": "For three lone O and C atoms at such boundaries in Ru and Cu, finer meshes at the boundary changed the segregation energy by at most 0.025 eV (2.5%). A finer sum over k-points, with 15 Å of each crystal in place of 11, changed the added resistance by at most 3% of itself. Thicker grains weren't tested with a guest. Without one, grains about 1.7 times as thick changed the resistance by 7% in MoSi2, by 4% in Cu and by under 2% in seven other conductors. On 15 ordered grain boundaries in 11 conductors, 25 Å of each crystal in the slab changed the resistance by at most 0.5%. As a second code, SIESTA with TBtrans repeated 21 of our smaller general boundaries and faults in PBEsol, on the same structures and by the same formula. Of those, 9 had guests, and all were drawn at random. Our DFT code's whole resistance differed from SIESTA's by a median 0.9%, and by at most 19%.", "lab_check": "We found no usable measurement of what a known amount of an impurity adds to a boundary's resistance. On elemental metals' clean boundaries this method missed its lab check, as in earlier studies, since real polycrystals resisted up to several times as much. These energies haven't been compared with measurements.", "geometry": {"chosen": "At random, from the boundaries with unlike planes on the two sides that fit a small periodic cell, are turned by over 15° and lie over 10° from a symmetric one, leaving out those near Σ3 to Σ11. It stands for a general boundary, but isn't a draw from a real film's.", "lower grain": {"plane": "(1 -4 1)", "along_x": "[1 0 -1]"}, "upper grain": {"plane": "(-11 -4 5)", "along_x": "[1 -4 -1]"}, "disorientation_deg": 35.4, "that_smallest_equivalent_rotation's_axis_from_the_boundary's_normal_deg": 18, "sigma": 27, "largest_strain_of_either_grain_in_the_plane_percent": 0.0, "r²SCAN_lattice_constants_A": [3.576, 3.576, 3.576]}, "doubts": ["Some of these results are doubtful; see the notes after them."], "guests_per_nm2": 9.83, "segregation_energy_eV": {"r²SCAN": -1.48, "PBEsol": -1.44, "RPBE": -1.34}, "resistance": {"r²SCAN": {"specific_resistance_fOhm_m2": 0.676, "conductance_per_fOhm_m2": 0.6407, "perfect_crystal's_ballistic_conductance_per_fOhm_m2": 1.13, "percent_of_channels_reflected": 43.3, "percent_that_must_reflect_for_want_of_a_channel_at_the_same_wavevector_of_this_cell": 3.0, "change_in_the_resistance_on_every_other_k_point_percent": -0.1}, "PBEsol": {"specific_resistance_fOhm_m2": 0.665, "conductance_per_fOhm_m2": 0.6461, "perfect_crystal's_ballistic_conductance_per_fOhm_m2": 1.13, "percent_of_channels_reflected": 43.0, "percent_that_must_reflect_for_want_of_a_channel_at_the_same_wavevector_of_this_cell": 3.0, "change_in_the_resistance_on_every_other_k_point_percent": -0.2}, "LAK": {"specific_resistance_fOhm_m2": 0.691, "conductance_per_fOhm_m2": 0.634, "perfect_crystal's_ballistic_conductance_per_fOhm_m2": 1.13, "percent_of_channels_reflected": 43.8, "percent_that_must_reflect_for_want_of_a_channel_at_the_same_wavevector_of_this_cell": 3.0, "change_in_the_resistance_on_every_other_k_point_percent": -0.2}}, "its_range_across_methods_as_percent_of_their_mean": 3.8, "resistivity_that_one_such_boundary_across_a_line_every_10_nm_would_add_uOhm_cm": {"r²SCAN": 6.76, "PBEsol": 6.65, "LAK": 6.91}, "the_clean_boundary": {"r²SCAN_energy_J_m2": 1.03, "specific_resistance_fOhm_m2": {"r²SCAN": 0.167, "PBEsol": 0.168, "LAK": 0.171}}, "added_resistance": {"fOhm_m2": {"r²SCAN": 0.509, "PBEsol": 0.498, "LAK": 0.52}, "as_percent_of_the_clean": {"r²SCAN": 305.0, "PBEsol": 296.8, "LAK": 303.7}, "agreement": "Every method has the resistance rise.", "fOhm_m2_on_every_other_k_point": {"r²SCAN": 0.509, "PBEsol": 0.498, "LAK": 0.52}}, "the_boundary": {"about": "In r²SCAN, against the perfect crystal with as many atoms. An atom is disturbed if its dozen or so nearest neighbours lie, as a root mean square, over 0.25 Å from their places on either side. Those counts, the distances and the holes are of the host's atoms alone. A guest's neighbours reach to 1.25 times its shortest bond to another element, allowing for the atoms' sizes.", "guests": [{"height_over_the_boundary's_plane_A": 0.2, "neighbours_A": [["C", 1.46], ["C", 1.48], ["Cu", 2.01], ["Cu", 2.02]], "Voronoi_volume_A3": 7.7, "Bader_charge_e": -0.37}, {"height_over_the_boundary's_plane_A": -0.5, "neighbours_A": [["C", 1.43], ["C", 1.44], ["C", 1.44], ["Cu", 2.14]], "Voronoi_volume_A3": 7.4, "Bader_charge_e": -0.15}, {"height_over_the_boundary's_plane_A": 0.4, "neighbours_A": [["C", 1.43], ["C", 1.46], ["C", 1.47], ["Cu", 2.26], ["C", 2.33], ["C", 2.34], ["Cu", 2.36], ["C", 2.37], ["C", 2.37], ["Cu", 2.68]], "Voronoi_volume_A3": 6.8, "Bader_charge_e": -0.19}, {"height_over_the_boundary's_plane_A": -0.9, "neighbours_A": [["C", 1.46], ["C", 1.48], ["Cu", 2.01], ["Cu", 2.04], ["Cu", 2.16]], "Voronoi_volume_A3": 7.6, "Bader_charge_e": -0.41}, {"height_over_the_boundary's_plane_A": 1.2, "neighbours_A": [["C", 1.47], ["C", 1.47], ["Cu", 1.96], ["Cu", 2.25], ["Cu", 2.28]], "Voronoi_volume_A3": 7.9, "Bader_charge_e": -0.42}, {"height_over_the_boundary's_plane_A": 1.5, "neighbours_A": [["C", 1.47], ["C", 1.47], ["Cu", 2.06], ["Cu", 2.07], ["Cu", 2.15], ["C", 2.35], ["C", 2.41], ["Cu", 2.5]], "Voronoi_volume_A3": 7.2, "Bader_charge_e": -0.45}, {"height_over_the_boundary's_plane_A": -0.1, "neighbours_A": [["C", 1.44], ["C", 1.47], ["Cu", 2.03], ["Cu", 2.04], ["Cu", 2.16], ["Cu", 2.23]], "Voronoi_volume_A3": 7.0, "Bader_charge_e": -0.47}, {"height_over_the_boundary's_plane_A": -1.3, "neighbours_A": [["C", 1.44], ["C", 1.46], ["Cu", 2.05], ["Cu", 2.1], ["Cu", 2.14], ["C", 2.37], ["C", 2.42], ["Cu", 2.5]], "Voronoi_volume_A3": 7.6, "Bader_charge_e": -0.43}], "the_guest_in_the_bulk": {"sort": "an added atom", "neighbours_A": [["Cu", 1.9], ["Cu", 1.91], ["Cu", 1.91], ["Cu", 1.91], ["Cu", 1.91], ["Cu", 1.91]], "Voronoi_volume_A3": 6.9, "Bader_charge_e": -1.01}, "with_the_guests": {"repeat's_area_A2": 81.4, "excess_volume_A3_per_A2": 0.96, "disturbed_atoms_per_nm2": 49.2, "thickness_of_their_layer_A": 6.9, "change_in_pairs_within_3.05_A_per_nm2": {"Cu–Cu": -38.1}, "shortest_distances_A": {"Cu–Cu": {"here": 2.34, "in_the_bulk": 2.53}}, "roomiest_hole's_distance_to_its_atoms_A": {"here": 2.81, "in_the_bulk": 1.79}}, "clean": {"repeat's_area_A2": 81.4, "excess_volume_A3_per_A2": 0.3, "disturbed_atoms_per_nm2": 46.7, "thickness_of_their_layer_A": 6.3, "change_in_pairs_within_3.05_A_per_nm2": {"Cu–Cu": -11.1}, "shortest_distances_A": {"Cu–Cu": {"here": 2.29, "in_the_bulk": 2.53}}, "roomiest_hole's_distance_to_its_atoms_A": {"here": 1.98, "in_the_bulk": 1.79}}}, "structure": {"repeat_in_the_plane_A": [[7.5851, 0.0, 0.0], [2.5284, 10.727, 0.0]], "lower_crystal": {"fills_the_heights_below_A": -0.211, "vectors_A": [[-2.5284, 0.0, 0.0], [0.0, -10.727, 0.0], [1.2642, -4.1716, 0.4214]], "atoms_A": [["Cu", 1.264, 0.0, 0.0]]}, "atoms_between_A": [["Cu", 1.26, 0.004, -0.004], ["Cu", 3.793, 0.0, 0.0], ["Cu", 6.325, -0.004, 0.004], ["Cu", 5.049, 6.551, 0.417], ["Cu", 7.582, 6.554, 0.425], ["Cu", 2.533, 6.556, 0.434], ["Cu", 1.263, 2.389, 0.832], ["Cu", 6.325, 2.385, 0.847], ["Cu", 3.798, 2.389, 0.855], ["Cu", 5.049, 8.931, 1.253], ["Cu", 7.588, 8.929, 1.261], ["Cu", 2.538, 8.935, 1.27], ["Cu", 1.262, 4.775, 1.682], ["Cu", 6.318, 4.769, 1.698], ["Cu", 3.79, 4.771, 1.705], ["Cu", 2.52, 0.583, 2.082], ["Cu", 5.07, 0.581, 2.09], ["Cu", 7.597, 0.584, 2.09], ["Cu", 6.303, 7.146, 2.52], ["Cu", 8.856, 7.156, 2.555], ["Cu", 3.789, 7.153, 2.572], ["Cu", 2.514, 2.973, 2.936], ["Cu", 7.597, 2.98, 2.938], ["Cu", 5.071, 2.978, 2.963], ["Cu", 6.317, 9.522, 3.345], ["Cu", 8.876, 9.514, 3.379], ["Cu", 3.804, 9.513, 3.413], ["Cu", 7.564, 5.381, 3.791], ["Cu", 2.514, 5.356, 3.821], ["Cu", 5.05, 5.37, 3.834], ["Cu", 3.776, 1.172, 4.14], ["Cu", 6.37, 1.178, 4.172], ["Cu", 1.258, 1.142, 4.205], ["Cu", 7.553, 7.75, 4.644], ["Cu", 5.103, 7.759, 4.681], ["Cu", 2.511, 7.725, 4.722], ["Cu", 3.756, 3.578, 5.025], ["Cu", 6.381, 3.608, 5.046], ["Cu", 1.248, 3.543, 5.059], ["Cu", 7.584, 10.126, 5.406], ["Cu", 2.492, 10.125, 5.532], ["Cu", 5.173, 10.058, 5.541], ["Cu", 8.707, 5.888, 5.865], ["Cu", 3.823, 6.029, 5.972], ["Cu", 6.267, 6.024, 6.037], ["Cu", 5.088, 1.744, 6.122], ["Cu", 2.498, 1.698, 6.226], ["Cu", 7.569, 1.797, 6.391], ["C", 2.738, 7.554, 6.799], ["Cu", 5.077, 3.999, 7.015], ["Cu", 7.066, 8.352, 7.057], ["Cu", 2.527, 4.012, 7.195], ["C", 2.684, 8.959, 7.197], ["Cu", 4.704, 8.211, 7.313], ["Cu", 7.567, 4.169, 7.362], ["Cu", 3.799, 10.606, 7.512], ["C", 1.763, 6.905, 7.633], ["Cu", 5.76, 0.053, 7.696], ["C", 1.498, 5.546, 8.038], ["Cu", 3.884, 1.962, 8.118], ["Cu", 5.006, 6.016, 8.282], ["C", 9.298, 9.148, 8.298], ["Cu", 1.429, 2.05, 8.488], ["Cu", 6.029, 10.243, 8.495], ["C", 8.714, 7.833, 8.518], ["Cu", 6.651, 2.217, 8.666], ["C", 8.334, 5.663, 9.294], ["Cu", 4.95, 3.747, 9.345], ["Cu", 2.922, 4.991, 9.391], ["Cu", 6.199, 7.874, 9.436], ["C", 8.103, 7.08, 9.622], ["Cu", 4.112, 9.161, 9.626], ["Cu", 9.621, 10.548, 9.719], ["Cu", 4.965, 1.2, 10.06], ["Cu", 8.25, 3.916, 10.174], ["Cu", 2.898, 2.662, 10.264], ["Cu", 6.335, 5.454, 10.311], ["Cu", 4.193, 6.802, 10.528], ["Cu", 2.048, 8.181, 10.662], ["Cu", 7.43, 9.659, 10.795], ["Cu", 2.794, 0.263, 10.829], ["Cu", 0.697, 1.623, 10.943], ["Cu", 6.225, 3.011, 11.263], ["Cu", 4.153, 4.491, 11.479], ["Cu", 1.972, 5.809, 11.496], ["Cu", 7.48, 7.312, 11.568], ["Cu", 5.347, 8.636, 11.755], ["Cu", 3.257, 9.991, 11.87], ["Cu", 6.256, 0.633, 12.066], ["Cu", 4.128, 2.044, 12.267], ["Cu", 1.97, 3.448, 12.356], ["Cu", 7.457, 4.832, 12.5], ["Cu", 5.429, 6.252, 12.639], ["Cu", 3.27, 7.598, 12.747], ["Cu", 8.753, 9.017, 12.898], ["Cu", 6.626, 10.402, 13.021], ["Cu", 1.986, 1.05, 13.125], ["Cu", 7.488, 2.44, 13.323], ["Cu", 5.384, 3.844, 13.51], ["Cu", 3.25, 5.247, 13.626], ["Cu", 8.718, 6.63, 13.72], ["Cu", 6.64, 8.031, 13.856], ["Cu", 4.52, 9.405, 14.01], ["Cu", 7.494, 0.065, 14.168], ["Cu", 5.388, 1.45, 14.319], ["Cu", 3.252, 2.852, 14.454], ["Cu", 1.146, 4.247, 14.593], ["Cu", 6.635, 5.641, 14.752], ["Cu", 4.528, 7.025, 14.865], ["Cu", 2.422, 8.409, 14.996], ["Cu", 7.904, 9.808, 15.141], ["Cu", 3.261, 0.47, 15.268], ["Cu", 1.159, 1.858, 15.418], ["Cu", 6.638, 3.249, 15.586], ["Cu", 4.522, 4.643, 15.721], ["Cu", 2.412, 6.038, 15.851], ["Cu", 7.896, 7.428, 15.984], ["Cu", 5.794, 8.815, 16.113], ["Cu", 3.686, 10.205, 16.267], ["Cu", 6.638, 0.869, 16.424], ["Cu", 4.527, 2.26, 16.559], ["Cu", 2.414, 3.656, 16.698], ["Cu", 7.895, 5.044, 16.842], ["Cu", 5.79, 6.434, 16.973]], "upper_crystal": {"fills_the_heights_above_A": 17.043, "vectors_A": [[7.5851, 0.0, 0.0], [2.5284, 10.727, 0.0], [-2.107, 1.3905, 0.1405]], "atoms_A": [["Cu", 5.79, 6.434, 16.973]]}}, "notes_on_the_results": {"doubts": ["The host has changed its form, which the added resistance includes. With the guests taken out again, r²SCAN relaxes it to 0.70 eV a repeat above the clean form, where it has 0.186 fΩ m² against the clean form's 0.167.", "Fewer than two of the independent searches ended on a form that r²SCAN puts within 0.03 J/m² of this one, so a lower one may well exist."]}, "run_times": ["search for the boundary's low forms, on the learned potentials NEP89, PET-MAD-XS and PET-MAD, 3 runs: 3,727 to 3,744 s each on 32 vCPUs (Intel Xeon).", "anneals by molecular dynamics, and relaxations with a learned potential, and not DFT (244 atoms): 399 s on one shared H100.", "r²SCAN relaxation of a form of the boundary, in our DFT code, 9 runs (244 to 246 atoms): 289 to 1,098 s each on 16 vCPUs (AMD EPYC, Intel Xeon, Intel Xeon 6975P-C, Intel Xeon Platinum 8488C).", "r²SCAN single points of the grains' perfect crystals, in our DFT code, 2 runs (1 atoms): 10 to 14 s each on one H200.", "r²SCAN relaxation of the clean boundary, in our DFT code (228 atoms): 11 s on one H200.", "relaxations of the guest in the perfect crystal's holes, on the learned potential PET-MAD (145 atoms): 98 s on 32 vCPUs (AMD EPYC).", "r²SCAN relaxation of the guest in the perfect crystal, in our DFT code, 2 runs (144 to 145 atoms): 13 to 19 s each on one H200.", "r²SCAN single point of the perfect supercell, in our DFT code (144 atoms): 45 s on 16 vCPUs (AMD EPYC).", "r²SCAN single point of the guest in the perfect crystal, in our DFT code (145 atoms): 86 s on one H200.", "r²SCAN single point of the perfect supercell, in our DFT code (144 atoms): 127 s on one H200.", "PBEsol relaxation of the bulk, in our DFT code (1 atoms): 6 s on 16 vCPUs (AMD EPYC).", "PBEsol single point of the guest in the perfect crystal, in our DFT code (145 atoms): 51 s on one H200.", "PBEsol single point of the perfect supercell, in our DFT code (144 atoms): 35 s on one H200.", "RPBE relaxation of the bulk, in our DFT code (1 atoms): 6 s on 16 vCPUs (AMD EPYC).", "RPBE single point of the guest in the perfect crystal, in our DFT code (145 atoms): 93 s on one H200.", "RPBE single point of the perfect supercell, in our DFT code (144 atoms): 41 s on one H200.", "r²SCAN single point of the bicrystal with its guests, in our DFT code (244 atoms): 1,464 s on 32 vCPUs (AMD EPYC).", "PBEsol single point of the bicrystal with its guests, in our DFT code (244 atoms): 1,156 s on 32 vCPUs (AMD EPYC).", "PBEsol single points of the grains' perfect crystals, in our DFT code (1 atoms): 10 s on one H200.", "RPBE single point of the bicrystal with its guests, in our DFT code (244 atoms): 1,296 s on 32 vCPUs (Intel Xeon).", "RPBE single points of the grains' perfect crystals, in our DFT code (1 atoms): 10 s on one H200.", "r²SCAN single point of the bicrystal, in our DFT code (228 atoms): 74 s on one H200.", "PBEsol single point of the bicrystal, in our DFT code (228 atoms): 44 s on one H200.", "RPBE single point of the bicrystal, in our DFT code (228 atoms): 41 s on one H200.", "r²SCAN transmission in our DFT code, 2 runs (331 to 339 atoms): 220 to 284 s each on one H100.", "PBEsol transmission in our DFT code (339 atoms): 200 s on one H100.", "LAK transmission in our DFT code (339 atoms): 232 s on one H100.", "r²SCAN transmission in our DFT code (331 atoms): 204 s on one H200.", "PBEsol transmission in our DFT code (331 atoms): 165 s on one H200.", "LAK transmission in our DFT code (331 atoms): 230 s on one H200.", "r²SCAN relaxation of the boundary with its guests taken out again, in our DFT code (228 atoms): 1,515 s on 16 vCPUs (Intel Xeon 6975P-C)."]}